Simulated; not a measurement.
{"series": "Sn on C's site in 4H-SiC, at each charge, as a scatterer of heat", "what_changes": "the charge", "about": "These values are gathered from the members' own records, and the series may have further members that aren't given here. A pair of members is compared in the methods that have both. The methods disagree on it if two put it in opposite orders, each by more than any stated margin, and it's otherwise too close to tell if one is within that margin. Signs are counted likewise. A percentage is null where the mean size is within the margin. Agreement between methods doesn't show that they're right.", "quantities": [{"quantity": "the thermal resistivity that 1e20 defects per cm³ add at 300 K, in m K/kW", "methods_and_checks": ["Each value is from VASP's force constants in that method, our T-matrix for one defect, and phono3py's Boltzmann equation, with our own sum over the three lowest branches. HSE06 and PBEsol take part of their force constants from r²SCAN, so the three aren't independent. Scattering by free carriers is left out, and for dopants that give them the measured added resistivity is typically four times r²SCAN's. For other impurities r²SCAN's is typically off by a factor of 1.6, either way. Both missed our pass mark of 1.5. Defects nearly always lower the conductivity, so the tally of signs says little here."], "members": [{"member": "a charge of +2", "note": "It's rough in r²SCAN, for a reason that its own record gives. It's at 2b (0.3333, 0.6667, 0.4381).", "r²SCAN": 8.0}, {"member": "a charge of +1", "note": "It's rough in every method, for a reason that its own record gives. It's at 2b (0.3333, 0.6667, 0.4381).", "r²SCAN": 6.52, "HSE06": 6.78, "PBEsol": 6.75}, {"member": "a charge of 0", "note": "It's at 2b (0.3333, 0.6667, 0.4381).", "r²SCAN": 5.01, "HSE06": 4.99, "PBEsol": 5.33}], "agreement": {"all methods": {"on_each_member's_sign": {"agree": 2, "disagree": 0}, "on_each_pair's_order": {"agree": 1, "disagree": 0}}, "HSE06 against r²SCAN": {"on_each_member's_sign": {"agree": 2, "disagree": 0}, "on_each_pair's_order": {"agree": 1, "disagree": 0}, "mean_difference": 0.12, "mean_absolute_difference_as_percent_of_the_mean_size": 2.4, "mean_absolute_difference_in_changes_between_members_as_percent_of_their_mean_size": 18.5}, "PBEsol against r²SCAN": {"on_each_member's_sign": {"agree": 2, "disagree": 0}, "on_each_pair's_order": {"agree": 1, "disagree": 0}, "mean_difference": 0.275, "mean_absolute_difference_as_percent_of_the_mean_size": 4.8, "mean_absolute_difference_in_changes_between_members_as_percent_of_their_mean_size": 6.0}}}, {"quantity": "the fall in the conductivity, as a mean over directions, at 300 K with 1e20 defects per cm³, in per cent", "methods_and_checks": ["Each value is from VASP's force constants in that method, our T-matrix for one defect, and phono3py's Boltzmann equation, with our own sum over the three lowest branches. HSE06 and PBEsol take part of their force constants from r²SCAN, so the three aren't independent. Scattering by free carriers is left out, and for dopants that give them the measured added resistivity is typically four times r²SCAN's. For other impurities r²SCAN's is typically off by a factor of 1.6, either way. Both missed our pass mark of 1.5. Defects nearly always lower the conductivity, so the tally of signs says little here."], "members": [{"member": "a charge of +2", "note": "It's rough in r²SCAN, for a reason that its own record gives. It's at 2b (0.3333, 0.6667, 0.4381).", "r²SCAN": 76.7}, {"member": "a charge of +1", "note": "It's rough in every method, for a reason that its own record gives. It's at 2b (0.3333, 0.6667, 0.4381).", "r²SCAN": 72.9, "HSE06": 75.5, "PBEsol": 73.7}, {"member": "a charge of 0", "note": "It's at 2b (0.3333, 0.6667, 0.4381).", "r²SCAN": 67.4, "HSE06": 69.3, "PBEsol": 68.8}], "agreement": {"margin": 1.0, "all methods": {"on_each_member's_sign": {"agree": 2, "disagree": 0}, "on_each_pair's_order": {"agree": 1, "disagree": 0}}, "HSE06 against r²SCAN": {"on_each_member's_sign": {"agree": 2, "disagree": 0}, "on_each_pair's_order": {"agree": 1, "disagree": 0}, "mean_difference": 2.25, "mean_absolute_difference_as_percent_of_the_mean_size": 3.2, "mean_absolute_difference_in_changes_between_members_as_percent_of_their_mean_size": 12.7}, "PBEsol against r²SCAN": {"on_each_member's_sign": {"agree": 2, "disagree": 0}, "on_each_pair's_order": {"agree": 1, "disagree": 0}, "mean_difference": 1.1, "mean_absolute_difference_as_percent_of_the_mean_size": 1.6, "mean_absolute_difference_in_changes_between_members_as_percent_of_their_mean_size": 10.9}}}, {"quantity": "the guest's mean stiffness against being moved alone, as a change in per cent from that of the atom that it replaces", "methods_and_checks": ["Each value is from VASP's force constants in that method, our T-matrix for one defect, and phono3py's Boltzmann equation, with our own sum over the three lowest branches. HSE06 and PBEsol take part of their force constants from r²SCAN, so the three aren't independent. Scattering by free carriers is left out, and for dopants that give them the measured added resistivity is typically four times r²SCAN's. For other impurities r²SCAN's is typically off by a factor of 1.6, either way. Both missed our pass mark of 1.5."], "members": [{"member": "a charge of +2", "note": "It's rough in r²SCAN, for a reason that its own record gives. It's at 2b (0.3333, 0.6667, 0.4381).", "r²SCAN": -18.0}, {"member": "a charge of +1", "note": "It's rough in every method, for a reason that its own record gives. It's at 2b (0.3333, 0.6667, 0.4381).", "r²SCAN": -6.0, "HSE06": -10.0, "PBEsol": -11.0}, {"member": "a charge of 0", "note": "It's at 2b (0.3333, 0.6667, 0.4381).", "r²SCAN": 11.0, "HSE06": 7.0, "PBEsol": 5.0}], "agreement": {"margin": 2.0, "all methods": {"on_each_member's_sign": {"agree": 2, "disagree": 0}, "on_each_pair's_order": {"agree": 1, "disagree": 0}}, "HSE06 against r²SCAN": {"on_each_member's_sign": {"agree": 2, "disagree": 0}, "on_each_pair's_order": {"agree": 1, "disagree": 0}, "mean_difference": -4.0, "mean_absolute_difference_as_percent_of_the_mean_size": 47.1, "mean_absolute_difference_in_changes_between_members_as_percent_of_their_mean_size": 0.0}, "PBEsol against r²SCAN": {"on_each_member's_sign": {"agree": 2, "disagree": 0}, "on_each_pair's_order": {"agree": 1, "disagree": 0}, "mean_difference": -5.5, "mean_absolute_difference_as_percent_of_the_mean_size": 64.7, "mean_absolute_difference_in_changes_between_members_as_percent_of_their_mean_size": 5.9}}}]}